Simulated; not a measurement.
{"formula": "KMoTeO6", "space_group": "P-31c", "property": "relaxed structure and formation energy", "method": {"name": "r²SCAN", "program": "dft", "known_error": "On oxides and halides in our tests, it missed measured formation enthalpies by 0.07 eV per atom and volumes by 1% on average. Its competing phases and elements may have used any of our builds. Put on one zero, their energies agreed within 0.13 meV per atom in nine of ten, but about one magnetic run in fifty ended in another state."}, "notes": ["A learned potential took the relaxation's first steps, and DFT finished it. No distortion of lower symmetry was looked for, except any that an order of spins or orbitals brings, so the crystal may be unstable against one.", "The values with spin–orbit coupling rest on a further run, with no atom moved and the spins started along c. All the others leave it out.", "The hull is built from a list of measured and predicted phases of these elements, in the same method. Most of those were relaxed by a learned potential and then loosely by DFT, which in a few left the potential's cell as it was.", "In our tests the cohesive energies of 22 transition metals missed by 0.4 eV per atom on average, and a compound carries its elements' errors in proportion.", "The formation energy is relative to bcc K, bcc Mo, trigonal Te and O₂ molecules.", "Our list of phases has no other structure of this formula, so none was compared.", "Its gap is called direct or indirect in the zone of the magnetic cell, which is twice as large as the crystal's primitive cell and folds its bands.", "r²SCAN can choose the wrong magnetic order, or give one to a crystal that really has none."], "caution": "Some of these results are doubtful; see the notes after them.", "structure": {"cell": {"a": 5.306, "c": 11.668}, "sites": [["K", "2b", 0, 0, 0], ["Mo", "2c", "1/3", "2/3", 0.25], ["Te", "2d", "2/3", "1/3", 0.25], ["O", "12i", 0.0012, 0.4056, 0.6549]], "relaxed_in": "r²SCAN", "before_relaxation": {"source": "a calculated one from the Alexandria database", "space_group": "P-31c", "cell": {"a": 5.375, "c": 11.944}, "sites": [["K", "2b", 0, 0, 0], ["Mo", "2c", "1/3", "2/3", 0.25], ["Te", "2d", "2/3", "1/3", 0.25], ["O", "12i", 0.0054, 0.404, 0.656]]}}, "values": {"formation_energy_eV_per_atom": -1.676, "energy_above_hull_meV_per_atom": 92, "cohesive_energy_eV_per_atom": 4.54, "band_gap_eV": 0.6, "gap_is_direct": false, "least_direct_gap_eV": 0.91, "density_g_per_cm3": 4.19, "volume_Å3_per_atom": 15.8, "magnetic_order": "antiferromagnetic", "kind_of_order_is_decided_in_this_method": false, "net_moment_μB_per_formula_unit": 0.0, "formation_energy_with_spin_orbit_eV_per_atom": -1.668, "band_gap_with_spin_orbit_eV": 0.59, "dimensions_of_bonding": 3, "is_polar": false, "nearest_neighbours_Å": {"Te–O": 1.95, "Mo–O": 1.96, "K–O": 2.81}, "neighbours": {"K": "6 O at 2.81 Å [KO₆ octahedron, angles 83 to 97°]", "Mo": "6 O at 1.96 Å [MoO₆ octahedron, angles 77 to 104°]", "Te": "6 O at 1.95 Å [TeO₆ octahedron, angles 77 to 104°]", "O": "1 Te at 1.95 Å, 1 Mo at 1.96 Å (Te–O–Mo 103°) and 1 K at 2.81 Å"}, "lowest_mixture_of_other_formulas": [{"formula": "K2Mo4O13", "space_group": "Pbca", "share_of_atoms": 0.352, "formation_energy_eV_per_atom": -2.191, "structure_is_from": "the Materials Project"}, {"formula": "KTe2O6", "space_group": "C2/m", "share_of_atoms": 0.333, "formation_energy_eV_per_atom": -1.263, "structure_is_from": "the Materials Project"}, {"formula": "K2Mo2O7", "space_group": "P-1", "share_of_atoms": 0.204, "formation_energy_eV_per_atom": -2.25, "structure_is_from": "the Materials Project"}, {"formula": "TeO2", "space_group": "P2_12_12_1", "share_of_atoms": 0.111, "formation_energy_eV_per_atom": -1.059, "structure_is_from": "our own calculations"}], "energy_above_that_mixture_meV_per_atom": 92}, "notes_on_the_results": {"notes": ["Through its 6 O, Mo shares edges with 3 Te. Through its 6 O, Te shares edges with 3 Mo. That count leaves out K.", "The TeO₂ in the mixture lies 2 meV per atom below its usual form, which is in space group P4_32_12 (COD 1530871).", "The magnetic order is undecided, since the states that were compared may fill their orbitals differently.", "In its magnetic order, a distortion shifts atoms by up to 0.02 Å, which is averaged out in the structure that is given.", "Without a U, the gap in r²SCAN of a compound with moments on an open d shell can be several times too narrow."]}, "run_times": {"relaxation_and_ground_state": ["The learned potential PET-MAD, first guess at the structure, which DFT may not use (18 atoms): 10 s on 4 vCPUs (AMD EPYC).", "r²SCAN single point, 2 runs (18 atoms): 9 s (147 k-points, light settings) and 11 s (48 k-points, spin-polarised) on 4 vCPUs (Intel Xeon).", "r²SCAN single point, 13 runs (spin-polarised): from 10 s (18 atoms, 150 k-points, light settings) to 52 s (36 atoms, 72 k-points, light settings) on 16 vCPUs, summing to 5.4 min.", "r²SCAN relaxation, 3 runs: from 19 s (18 atoms, 196 k-points, 7 steps) to 71 s (18 atoms, 196 k-points, spin-polarised, 10 steps) on 16 vCPUs (Intel Xeon), summing to 2.2 min.", "r²SCAN single point with band energies, 3 runs (36 atoms, spin-polarised): from 13 s (24 k-points, bands at 12 k-points) to 2.5 min (64 k-points, bands at 146 k-points) on 16 vCPUs, summing to 4.0 min.", "r²SCAN+SOC single point with band energies (36 atoms, 24 k-points, bands at 12 k-points): 86 s on 16 vCPUs (Intel Xeon).", "Together these used 3.5 vCPU-hours."]}}